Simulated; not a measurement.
{"formula": "La2Pt4Ge3Si", "space_group": "P-4m2", "property": "optical response and colour of a metal", "method": {"name": "r²SCAN", "program": "dft", "known_error": "In our tests on 21 metals, its reflectance near 633 nm missed the measured one by 4 percentage points in the median, but by 19 to 28 in copper, TiN and AuAl₂, and in an earlier test by 38 in VN."}, "notes": ["The spectrum is that of independent particles, without local fields or spin–orbit coupling. The free electrons' damping isn't calculated, but taken as 0.1 eV. The transitions between bands are smeared by 0.1 eV, and their lifetimes, which would smooth peaks and dips, are left out.", "A reflectance is a flat surface's at normal incidence, and the colour is that of its mirror reflection in daylight. They and ε are means over polarisations. The film is free-standing and has that mean ε, and the sunlight is AM1.5G. The sphere is far smaller than the wavelength, and a value for a range is a mean over photon energy.", "r²SCAN misplaces the f levels of La, so the transitions from or to them are unreliable.", "The lowest plasmon is taken as the first energy at which ε₁ rises through zero with an ε₂ under 2, or under 5 if that zero is sharp. The strongest peak of energy loss can lie far higher. Over 8 eV ε₁ often grazes zero, so the plasmon can be many eV wide, and another zero could have counted. Its energy hasn't been tested against measurement."], "values": {"unscreened_plasma_energy_of_free_electrons_eV": 4.49, "least_unscreened_plasma_energy_over_polarisations_eV": 2.56, "polarisation_of_plasmon_and_onset": "across c", "lowest_plasmon_eV": 13.21, "interband_onset_eV": null, "reflectance_percent": {"450 nm": 42, "550 nm": 42, "633 nm": 51, "650 nm": 52}, "permittivity_at_633_nm": {"ε1": -2.1, "ε2": 13}, "interband_ε2": {"0.5 eV": 58, "0.75 eV": 43, "1 eV": 26, "1.25 eV": 19, "1.5 eV": 16, "2 eV": 12, "3 eV": 8.8, "5 eV": 8.7}, "plasmonic_quality_−ε1/ε2_at_633_nm": 0.16, "colour_CIELAB": {"L*": 72, "a*": 7, "b*": 3, "C*": 7}, "sunlight_absorbed_by_an_opaque_piece_percent": 44, "daylight_through_a_10_nm_film_percent": 38, "width_of_hyperbolic_range_eV": 0.0, "absorption_of_a_small_sphere_in_water_um2_per_um3": {"400 to 700 nm": 20, "700 to 1350 nm": 7.3}, "mean_interband_ε2_from_800_to_2500_nm": 31}, "structure": {"cell": {"a": 4.392, "c": 9.944}, "sites": [["La", "2g", 0, 0.5, 0.256], ["Pt", "1a", 0, 0, 0], ["Pt", "1b", 0.5, 0.5, 0], ["Pt", "2g", 0, 0.5, 0.616], ["Ge", "1c", 0.5, 0.5, 0.5], ["Ge", "2g", 0, 0.5, 0.8694], ["Si", "1d", 0, 0, 0.5]], "relaxed_in": "r²SCAN", "starting_structure": "a calculated one from the Alexandria database"}, "ground_state": {"method": "r²SCAN", "program": "dft", "energy_above_hull_meV_per_atom": 15, "magnetic_order": "none"}, "notes_on_the_results": {"notes": ["The free electrons' plasma energy is 4.49 eV (5.2 across c and 2.6 along c). The plasmon is given for light polarised across c, where the crystal conducts best. That polarisation's ε₁ first rises through zero at 2.21 eV, but with an ε₂ of 12 that is too damped to count as a plasmon. The lowest zero that is sharp, or has little loss, is the plasmon at 13.21 eV.", "Up to 8 eV, the mean ε₂ of the transitions between bands has a local peak of 11 at 4.1 eV. For light polarised across c, the ε₂ of the transitions between bands is already over 1 at 0.3 eV, the lowest energy that is looked at, so no onset is given. A clear window, in which it stays under 1 just above the plasmon, is looked for only where the plasmon lies under 5 eV.", "At 633 nm, depending on the polarisation, it reflects 49% across c and 54% along c, a contrast of 4 points by the unrounded values.", "The absorption of a small sphere of it in water has no strong, clear peak between 0.5 and 5 eV, but rises to 50 μm² per μm³ by 5 eV. The sphere's plasmon needs ε₁ near −3.5 and a small ε₂.", "From 5.53 eV to 6.67 eV, ε₁ is negative for one polarisation and positive for another, and that is the widest of several such stretches. But to count as hyperbolic it has to be larger in size than ε₂ in both, and no such range is 0.05 eV wide. Within that stretch it comes nearest at 6.36 eV, where ε is 1.6 + 8.8i across c and −1.0 + 6.9i along c."]}, "run_times": {"this_property": ["r²SCAN single point with independent-particle optics (10 atoms, 294 k-points, 147-point k-mesh for the optics, 173 bands, k·p interpolation between the k-points): 1.9 min on 4 vCPUs (AMD EPYC)."]}}